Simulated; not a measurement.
{"formula": "Rb3BiO3", "space_group": "P2_13", "property": "band gap", "method": {"name": "HSE06, without phonons or spin–orbit coupling, but for the values that name the coupling", "program": "dft"}, "notes": ["HSE06's band edges were sought on its k-mesh, at points where the ground state's bands lie at or near their edges, and where its own levels pointed to a narrower gap. So a place that symmetry doesn't fix is usually taken from those bands, and is only rough.", "The change that spin–orbit coupling makes to the gap is from HSE06 made self-consistent with it.", "Coordinates of k are in the reciprocal axes of the conventional cell."], "caution": "The crystal's structure or ground state is in some doubt; see the notes after the results.", "values": {"band_gap_eV": 4.31, "gap_type": "direct", "valence_top_at": "near k = (0.47, 0.44, 0.46)", "conduction_bottom_at": "near k = (0.47, 0.44, 0.46)", "least_direct_gap_eV": 4.31, "band_gap_with_spin_orbit_eV": 4.22, "least_direct_gap_with_spin_orbit_eV": 4.22}, "structure": {"cell": {"a": 8.784}, "sites": [["Rb", "4a", 0.0238, 0.0238, 0.0238], ["Rb", "4a", 0.2856, 0.2856, 0.2856], ["Rb", "4a", 0.7906, 0.7906, 0.7906], ["Bi", "4a", 0.5161, 0.5161, 0.5161], ["O", "12b", 0.0042, 0.214, 0.4405]], "relaxed_in": "r²SCAN", "starting_structure": "a calculated one from the Materials Project"}, "ground_state": {"method": "r²SCAN", "program": "dft", "energy_above_hull_meV_per_atom": 0, "band_gap_eV": 3.62, "band_gap_with_spin_orbit_eV": 3.53, "magnetic_order": "none"}, "notes_on_the_results": {"notes": ["The remaining notes are on the crystal's structure and ground state.", "Learned potentials relaxed some other structures of this formula and put them higher, and DFT didn't calculate them, so one may still be lower."], "on_the_method": {"known_error": "In our tests on crystals other than halides to which it gave 4 to 6 eV, HSE06 missed 14 measured band gaps by 0.4 eV on average, nearly always too narrow, and 28 edges of absorption by as much, either way."}}, "run_times": {"this_property": ["HSE06 single point with band energies, 2 runs (28 atoms): 68 s (2×2×2 k-mesh, bands at 2 k-points) and 1.9 min (3×3×3 k-mesh, bands at 5 k-points) on 16 vCPUs (AMD EPYC).", "HSE06+SOC single point with band energies (28 atoms, 2×2×2 k-mesh, bands at 2 k-points): 11 min on 8 vCPUs (AMD EPYC).", "Together these used 2.3 vCPU-hours."]}}